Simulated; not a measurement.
{"formula": "Ba2CuGa", "space_group": "R3m", "property": "Bader charges", "method": {"name": "r²SCAN+rVV10, with Bader's analysis of the density", "program": "our DFT code", "known_error": "In our tests on over 100 crystals, our DFT code's and VASP's mean charges of an element differed by 0.01 e in the median, and by about 0.3 e at most, in perchlorates, where our DFT code's match a calculation with all the electrons."}, "notes": ["A Bader charge is not an oxidation state: in a salt it's usually smaller, and in an alloy it also counts how the atoms share the space.", "Our own script averages the atoms' charges, and gives any maximum of the density on a bond between two like atoms of a non-metal or metalloid to those atoms.", "Electrons between the atoms, as in an electride, count as an atom's unless the density has a maximum there."], "values": {"mean_charges_e": {"Ba": 0.8, "Cu": -0.7, "Ga": -0.9}, "mean_basin_volumes_Å3": {"Ba": 48.8, "Cu": 23.7, "Ga": 30.1}}, "structure": {"cell": {"a": 4.48, "c": 26.152}, "sites": [["Ba", "3a", 0, 0, 0], ["Ba", "3a", 0, 0, 0.1626], ["Cu", "3a", 0, 0, 0.4146], ["Ga", "3a", 0, 0, 0.7479]], "relaxed_in": "r²SCAN+rVV10", "starting_structure": "a calculated one from the Alexandria database"}, "ground_state": {"method": "r²SCAN+rVV10", "program": "our DFT code", "energy_above_hull_meV_per_atom": 26, "magnetic_order": "none"}, "run_times": {"this_property": ["Our DFT code, r²SCAN+rVV10 single point with Bader charges (4 atoms, 1,350 k-points): 47 s on 4 vCPUs (AMD EPYC)."]}}